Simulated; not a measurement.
{"formula": "La4PtZn3", "space_group": "P4/mmm", "property": "Bader charges", "method": {"name": "r²SCAN, with Bader's analysis of the density", "program": "our DFT code", "known_error": "In our tests on over 100 crystals, our DFT code's and VASP's mean charges of an element differed by 0.01 e in the median, and by about 0.3 e at most, in perchlorates, where our DFT code's match a calculation with all the electrons."}, "notes": ["Sites are numbered by element in the order of the structure's list, and are given only where an element's atoms differ by 0.05 e or more.", "A Bader charge is not an oxidation state: in a salt it's usually smaller, and in an alloy it also counts how the atoms share the space.", "Our own script averages the atoms' charges, and gives any maximum of the density on a bond between two like atoms of a non-metal or metalloid to those atoms.", "Electrons between the atoms, as in an electride, count as an atom's unless the density has a maximum there.", "The values leave out spin–orbit coupling."], "values": {"mean_charges_e": {"La": 1.24, "Pt": -1.71, "Zn": -1.09}, "charges_of_unlike_sites_e": {"La1": 1.36, "La2": 1.13}, "mean_basin_volumes_Å3": {"La": 24.4, "Pt": 29.8, "Zn": 26.9}}, "structure": {"cell": {"a": 3.742, "c": 14.839}, "sites": [["La", "2g", 0, 0, 0.1167], ["La", "2g", 0, 0, 0.3737], ["Pt", "1c", 0.5, 0.5, 0], ["Zn", "1d", 0.5, 0.5, 0.5], ["Zn", "2h", 0.5, 0.5, 0.2506]], "relaxed_in": "r²SCAN", "starting_structure": "a calculated one from the Alexandria database"}, "ground_state": {"method": "r²SCAN", "program": "our DFT code", "energy_above_hull_meV_per_atom": 42, "magnetic_order": "none"}, "run_times": {"this_property": ["Our DFT code, r²SCAN single point with Bader charges (8 atoms, 484 k-points): 27 s on 4 vCPUs (AMD EPYC)."]}}